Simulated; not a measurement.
{"material": "amorphous SiO₂/largely crystalline HfO₂ with an oxide layer of 75% Ti and 25% Sn", "family": "dipole layers between amorphous silica and largely crystalline hafnia", "design": {"dopant": "Sn", "codopant": "Ti", "share": 75}, "added_cations_1e14_per_cm2": {"Sn": 1.81, "Ti": 5.44}, "method": "Learned potentials made this structure. NEP89 quenched the two films, and PET-MAD relaxed them, and then, with every mass set to 25 u, melted the middle of the stack at 5000 K, held it at 3200 K for 4.5 ps, cooled it to 1400 K in 9 ps and then to 100 K, and relaxed it. r²SCAN at 500 eV (PAW, Γ point, dipole correction) then relaxed it for up to 12 steps, towards 0.12 eV/Å. Atoms tagged 0 stayed where the potentials put them, and those tagged 2 moved as one body. The undoped stacks' and crystalline oxides' values were calculated beforehand in the DFT code, with the same PAW files. A threshold shift is the vacuum step of a blank, which is the same stack with a layer of HfO₂, less this stack's.", "check_against_measurements": "This method missed its check: for six elements, differences between mean shifts were 0.32 V off, where 0.25 was allowed and predicting no change gives 0.44. That supports a large change's direction, and not its size. The other quantities are unchecked. No measured shift was compared for Sn. Measured with Ti alone, in other stacks: about +0.25 V for 1 nm of its oxide (Maeng et al., Applied Physics Letters 96, 082905, 2010).", "limits": "There is no silicon channel, gate metal or fixed charge, and the layer was put at the interface by hand. The potentials have no explicit long-range electrostatics. PET-MAD's energies favour large dipoles more than r²SCAN's do, so it probably exaggerates differences between layers. The slab's free faces can set its gap. The melt's height is fixed by an assumed volume for each oxide, which the added thickness mostly repeats.", "note": "This is one small glass. Its step scatters from glass to glass by 0.6 to 1.2 V, depending on the layer, so only the mean of many is a prediction. A state's shares are as the DFT code divides it among the atoms, and another division would give other shares.", "zero_of_the_shifts": "The blank only adds HfO₂ to HfO₂, which should shift nothing, yet its vacuum step lies 0.26 ± 0.05 V from that of the stack with no layer, for an unknown cause. So the zero of these shifts is unsure by about that much, and those from the blank were mostly more negative than the measured ones. This layer's mean shift is negative from the blank and positive from the stack with no layer, so the calculation doesn't show which way it moves a threshold.", "threshold_shift_of_all_cells_V": {"mean": -0.15, "standard_error": 0.065, "cells": 123, "mean_from_the_stack_with_no_layer": 0.126}, "r2SCAN": {"vacuum_step_hafnia_less_silica_eV": -2.47, "slab_gap_eV": 2.067, "highest_filled_state_shares": {"Si": 0.02, "O": 0.96, "Hf": 0.0, "Ti": 0.0, "Sn": 0.02}, "lowest_empty_state_shares": {"Si": 0.01, "O": 0.19, "Hf": 0.01, "Ti": 0.79, "Sn": 0.0}, "threshold_shift_V": 1.229, "largest_force_left_eV_per_angstrom": 1.385, "dopants": {"Sn": {"effective_coordination_number": 4.45, "oxygen_bond_angstrom": 1.986, "share_of_its_oxygens_on_Si": 0.75, "share_of_its_oxygens_on_Hf": 0.0}, "Ti": {"effective_coordination_number": 4.29, "oxygen_bond_angstrom": 1.884, "share_of_its_oxygens_on_Si": 0.65, "share_of_its_oxygens_on_Hf": 0.39}}, "Si_O_Si_bridges": 34, "oxygens_on_one_Si": 29, "O_O_bonds": 0}, "structure_from_the_learned_potentials": {"cell_angstrom": [10.5, 10.5, 29.0], "elements": "Si Si O O O O Si Si O Si Si Si O O Si O O O O O Si Si Si O Si Si O O Si Si O Si O O O O O Si Si O O O O O O O O O O O Si O Si O O O Si O O O Si O O O O O O O O Si Si O O O O O Hf Hf Hf O O O Hf O O O O O Hf O Hf O Hf O O O O Hf O O Hf O Hf Hf Hf O O Hf Hf O Hf O O O O O Hf O O O O O Hf Hf Hf O Hf O Hf O O O O O O Hf O O O O O Hf O Hf O O O O O Ti O Sn Ti O Sn Ti O O O O O O O Ti Ti O O Ti", "tags": "111011101000100000101010100111110001000011100110010010100101111001100101112111111212122221212121122212221112112222121112212121122211112222221121111111111111111111111111", "positions_angstrom": [[0.03, 0.041, 11.2], [8.103, 1.1, 9.352], [3.971, 8.508, 14.386], [2.651, 1.291, 7.367], [1.09, 6.47, 16.008], [10.201, 6.172, 11.323], [0.969, 0.753, 15.923], [8.625, 1.405, 6.258], [8.039, 10.178, 12.65], [2.862, 2.906, 7.298], [1.826, 6.92, 8.651], [10.411, 3.842, 6.208], [1.796, 3.31, 10.905], [6.499, 3.457, 7.531], [7.624, 4.631, 7.575], [4.256, 3.054, 6.376], [7.015, 5.874, 6.751], [8.949, 10.359, 5.835], [3.674, 8.856, 19.555], [7.37, 8.236, 5.71], [8.389, 3.833, 13.067], [3.783, 0.12, 7.405], [4.328, 5.221, 13.515], [3.461, 9.398, 6.374], [7.43, 8.772, 12.064], [7.291, 8.768, 8.916], [8.755, 1.414, 7.901], [7.414, 4.302, 11.862], [7.39, 0.975, 16.532], [7.002, 4.006, 10.279], [5.573, 4.648, 14.385], [1.697, 5.423, 14.946], [2.096, 7.242, 5.504], [6.136, 8.044, 8.026], [7.091, 1.838, 5.772], [1.516, 0.136, 10.525], [9.135, 4.276, 7.121], [0.604, 6.722, 5.992], [6.324, 7.329, 6.562], [3.176, 3.6, 8.756], [7.588, 4.233, 16.992], [8.065, 2.443, 13.932], [7.385, 2.413, 10.005], [7.843, 4.937, 9.139], [9.776, 2.42, 5.626], [7.365, 8.312, 10.5], [1.584, 8.414, 9.276], [1.421, 3.504, 6.791], [3.222, 7.095, 7.827], [2.233, 4.082, 18.348], [3.409, 7.758, 6.349], [8.639, 8.682, 7.957], [5.594, 8.733, 14.336], [4.869, 7.239, 5.84], [3.53, 9.024, 11.129], [10.0, 7.893, 5.727], [8.78, 8.806, 6.308], [3.634, 4.214, 12.483], [7.026, 10.352, 9.164], [4.62, 6.541, 12.59], [2.308, 3.304, 16.892], [5.609, 9.844, 15.521], [2.209, 5.943, 9.936], [5.224, 0.85, 7.18], [3.758, 9.966, 8.866], [10.171, 4.008, 17.429], [6.818, 0.088, 17.791], [0.204, 5.249, 5.371], [0.657, 6.54, 7.609], [2.574, 9.54, 9.917], [5.748, 2.313, 6.659], [9.373, 0.685, 10.273], [1.631, 1.814, 17.13], [0.197, 0.468, 18.415], [7.852, 2.447, 23.623], [10.494, 7.806, 18.309], [3.989, 4.244, 19.578], [7.351, 4.255, 19.114], [5.283, 7.66, 19.413], [9.754, 3.384, 12.387], [3.63, 2.146, 19.709], [2.602, 5.952, 23.617], [9.07, 7.69, 19.671], [10.293, 2.45, 23.566], [1.355, 9.51, 20.043], [7.854, 5.946, 23.618], [2.595, 9.451, 23.621], [10.247, 7.703, 21.609], [8.998, 7.699, 23.196], [2.224, 8.425, 17.248], [6.411, 9.447, 22.096], [0.917, 2.356, 20.007], [8.999, 0.696, 23.198], [5.13, 8.136, 17.383], [7.524, 4.194, 21.806], [8.92, 5.549, 19.455], [6.064, 9.522, 20.062], [3.745, 0.698, 23.196], [4.997, 0.697, 21.611], [7.527, 0.695, 21.81], [5.262, 0.746, 19.418], [4.998, 7.696, 21.609], [3.745, 7.7, 23.193], [3.748, 4.199, 23.198], [2.045, 0.783, 19.139], [6.359, 2.406, 19.9], [1.506, 3.965, 15.653], [1.162, 5.952, 22.09], [7.011, 8.663, 16.859], [3.646, 6.262, 19.39], [6.412, 5.946, 22.095], [7.526, 7.698, 21.808], [4.997, 4.197, 21.613], [10.249, 0.698, 21.61], [1.055, 5.988, 20.008], [10.294, 5.951, 23.563], [2.085, 7.746, 19.183], [6.267, 1.965, 15.984], [8.73, 7.546, 16.331], [2.275, 7.702, 21.802], [2.277, 0.701, 21.805], [3.825, 0.356, 17.942], [6.411, 2.444, 22.096], [5.654, 3.781, 16.163], [1.159, 9.452, 22.091], [8.785, 9.608, 19.936], [9.408, 0.958, 19.683], [10.29, 9.452, 23.566], [1.162, 2.45, 22.093], [2.6, 2.451, 23.622], [8.889, 2.968, 19.601], [6.251, 5.791, 20.034], [10.066, 7.696, 14.339], [3.812, 3.174, 16.406], [5.036, 9.447, 23.564], [8.999, 4.195, 23.194], [5.042, 2.447, 23.57], [5.044, 5.951, 23.569], [7.847, 9.447, 23.629], [2.276, 4.2, 21.806], [5.368, 4.235, 18.197], [0.097, 4.264, 19.418], [10.248, 4.196, 21.608], [3.66, 9.544, 16.404], [3.271, 5.691, 14.695], [8.557, 4.957, 14.314], [8.59, 1.858, 17.206], [8.08, 10.457, 15.459], [10.326, 1.706, 15.219], [9.161, 3.312, 16.245], [0.2, 9.805, 16.088], [3.478, 4.353, 10.461], [0.0, 7.52, 12.438], [6.63, 7.63, 14.98], [0.685, 4.536, 11.798], [0.197, 8.016, 16.419], [1.816, 7.69, 12.69], [7.339, 7.735, 18.612], [10.178, 8.957, 11.418], [5.911, 8.913, 12.758], [0.871, 5.412, 13.579], [5.444, 4.346, 10.194], [2.41, 0.231, 15.375], [3.528, 8.0, 12.582], [8.976, 0.802, 13.823], [10.432, 0.669, 12.718], [8.167, 7.502, 12.799], [8.446, 6.877, 14.55]]}, "structure_after_r2SCAN": {"cell_angstrom": [10.5, 10.5, 29.0], "elements": "Si Si O O O O Si Si O Si Si Si O O Si O O O O O Si Si Si O Si Si O O Si Si O Si O O O O O Si Si O O O O O O O O O O O Si O Si O O O Si O O O Si O O O O O O O O Si Si O O O O O Hf Hf Hf O O O Hf O O O O O Hf O Hf O Hf O O O O Hf O O Hf O Hf Hf Hf O O Hf Hf O Hf O O O O O Hf O O O O O Hf Hf Hf O Hf O Hf O O O O O O Hf O O O O O Hf O Hf O O O O O Ti O Sn Ti O Sn Ti O O O O O O O Ti Ti O O Ti", "tags": "111011101000100000101010100111110001000011100110010010100101111001100101112111111212122221212121122212221112112222121112212121122211112222221121111111111111111111111111", "positions_angstrom": [[-0.034, -0.015, 11.107], [8.063, 1.115, 9.331], [3.784, 8.32, 14.076], [2.651, 1.291, 7.367], [1.011, 6.495, 15.524], [10.018, 6.235, 10.804], [0.62, 0.671, 15.968], [8.625, 1.405, 6.258], [8.058, 9.779, 12.743], [2.862, 2.906, 7.298], [1.826, 6.92, 8.651], [10.411, 3.842, 6.208], [1.991, 3.359, 11.162], [6.499, 3.457, 7.531], [7.624, 4.631, 7.575], [4.256, 3.054, 6.376], [7.015, 5.874, 6.751], [8.949, 10.359, 5.835], [3.376, 9.03, 19.139], [7.37, 8.236, 5.71], [8.432, 3.572, 12.791], [3.783, 0.12, 7.405], [4.324, 5.056, 13.202], [3.461, 9.398, 6.374], [7.336, 8.531, 11.97], [7.291, 8.768, 8.916], [8.755, 1.414, 7.901], [7.263, 4.199, 11.845], [7.171, 1.022, 16.315], [6.969, 4.007, 10.217], [5.532, 5.0, 14.262], [1.466, 5.391, 14.43], [2.096, 7.242, 5.504], [6.136, 8.044, 8.026], [7.091, 1.838, 5.772], [1.445, 0.135, 10.441], [9.135, 4.276, 7.121], [0.604, 6.722, 5.992], [6.324, 7.329, 6.562], [3.176, 3.6, 8.756], [7.412, 4.242, 16.731], [8.178, 2.116, 13.514], [7.301, 2.41, 9.945], [7.843, 4.937, 9.139], [9.776, 2.42, 5.626], [7.384, 8.187, 10.406], [1.572, 8.412, 9.242], [1.421, 3.504, 6.791], [3.222, 7.095, 7.827], [2.046, 4.265, 17.899], [3.409, 7.758, 6.349], [8.639, 8.682, 7.957], [5.375, 8.683, 13.989], [4.869, 7.239, 5.84], [3.408, 8.992, 11.118], [10.0, 7.893, 5.727], [8.78, 8.806, 6.308], [4.233, 3.754, 12.362], [7.026, 10.352, 9.164], [4.267, 6.213, 12.032], [2.148, 3.427, 16.461], [5.346, 9.888, 15.062], [2.09, 5.875, 9.915], [5.224, 0.85, 7.18], [3.758, 9.966, 8.866], [9.98, 4.066, 16.99], [6.388, 0.181, 17.457], [0.204, 5.249, 5.371], [0.657, 6.54, 7.609], [2.535, 9.557, 9.871], [5.748, 2.313, 6.659], [9.312, 0.732, 10.284], [1.57, 1.983, 16.877], [0.169, 0.36, 17.53], [7.577, 2.539, 23.178], [10.259, 7.832, 17.874], [3.719, 4.386, 19.149], [7.128, 4.316, 18.788], [5.027, 7.769, 18.99], [9.698, 3.404, 11.814], [3.398, 2.253, 19.288], [2.327, 6.043, 23.172], [8.832, 7.816, 19.218], [10.019, 2.542, 23.121], [1.0, 9.67, 19.58], [7.579, 6.037, 23.174], [2.32, 9.542, 23.176], [9.972, 7.794, 21.165], [8.724, 7.79, 22.751], [1.939, 8.47, 16.833], [6.137, 9.538, 21.651], [0.637, 2.314, 19.472], [8.724, 0.788, 22.753], [4.897, 8.22, 16.996], [7.25, 4.285, 21.362], [8.7, 5.638, 19.037], [5.837, 9.578, 19.653], [3.471, 0.79, 22.751], [4.723, 0.789, 21.167], [7.252, 0.786, 21.365], [5.083, 0.82, 19.005], [4.723, 7.788, 21.164], [3.471, 7.791, 22.748], [3.473, 4.291, 22.753], [1.999, 0.854, 18.683], [6.128, 2.501, 19.496], [1.286, 3.973, 15.204], [0.887, 6.043, 21.645], [6.819, 8.724, 16.459], [3.391, 6.407, 18.978], [6.137, 6.037, 21.65], [7.251, 7.79, 21.363], [4.723, 4.289, 21.168], [9.974, 0.79, 21.166], [0.818, 6.074, 19.583], [10.02, 6.042, 23.118], [1.809, 7.861, 18.768], [6.264, 2.08, 15.538], [8.48, 7.401, 16.042], [2.001, 7.794, 21.357], [2.002, 0.793, 21.36], [3.687, 0.439, 17.518], [6.136, 2.536, 21.651], [5.523, 3.854, 15.859], [0.884, 9.543, 21.646], [8.637, 9.807, 19.274], [9.395, 1.078, 18.966], [10.015, 9.543, 23.121], [0.888, 2.542, 21.648], [2.326, 2.542, 23.177], [8.705, 3.036, 19.243], [5.999, 5.911, 19.61], [9.748, 7.463, 14.082], [3.657, 3.324, 15.955], [4.762, 9.538, 23.119], [8.724, 4.287, 22.749], [4.768, 2.538, 23.125], [4.77, 6.042, 23.124], [7.572, 9.539, 23.184], [2.002, 4.292, 21.362], [5.147, 4.328, 17.835], [-0.15, 4.372, 18.982], [9.974, 4.288, 21.163], [3.45, 9.571, 16.029], [3.042, 5.556, 14.111], [8.558, 4.55, 14.218], [8.363, 1.823, 17.084], [7.851, 10.321, 15.456], [10.071, 1.711, 15.192], [8.965, 3.304, 15.855], [-0.161, 9.707, 15.309], [3.616, 4.315, 10.482], [-0.28, 7.388, 12.156], [6.45, 7.649, 14.69], [0.576, 4.646, 11.211], [-0.008, 7.975, 15.945], [1.506, 7.756, 12.545], [7.096, 7.824, 18.237], [10.033, 8.918, 11.232], [5.768, 8.734, 12.436], [0.584, 5.445, 13.088], [5.475, 4.494, 9.952], [2.065, 0.218, 15.308], [3.232, 7.742, 12.345], [9.036, 0.476, 13.794], [10.419, 0.556, 12.643], [7.965, 7.129, 12.568], [8.188, 6.604, 14.372]]}, "run_times": ["melt and quench of 2 cells with the learned potential PET-MAD, 64 runs (168 atoms): 2,200 to 5,316 s each on 4 vCPUs (AMD EPYC, Intel Xeon).", "r²SCAN relaxation, 128 runs (168 atoms): 105 to 1,274 s each on 16 vCPUs (AMD EPYC, Intel Xeon).", "HSE06 single point, 4 runs (168 atoms): 670 to 1,073 s each on 16 vCPUs (AMD EPYC, Intel Xeon)."]}